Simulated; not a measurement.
{"property": "hyperfine couplings of a paramagnetic defect, as ESR and ENDOR would see them", "host": "monoclinic HfO₂", "formula": "HfO2", "defect": "an interstitial Ag", "symbol": "Ag_i", "charge": 2, "spin_S": "1/2", "method": "Every coupling is calculated by DFT, and not measured, in the plane-wave PAW program VASP 6.6.1 (a patched build), with the tensors as in Szász, Hornos, Marsman and Gali (Phys. Rev. B 88, 075202). Each is under its method's name: the screened hybrid HSE06; DD-PBE0, an unscreened hybrid with a share of 1/ε∞ = 0.22 of exact exchange (with ε∞ from r²SCAN in our DFT code); the meta-GGA r²SCAN; or the GGA PBEsol. With less exact exchange a trapped carrier tends to spread further. The cell has 144 sites, on r²SCAN's lattice from our DFT code, with the Γ point alone, a cutoff of 400 eV and the PAW files Ag_sv_GW, Hf_sv and O. The starting structure and the spin came from an earlier search over sites, shapes and spins, in r²SCAN and HSE06 in our DFT code. HSE06 relaxed it at that spin, aiming at forces under 0.05 eV/Å. Each method was then made self-consistent at that one structure and spin, from HSE06's orbitals. The contact term includes VASP's perturbative term for the core's polarisation at Ag and O, which VASP finds with a GGA's potential in every method. It leaves out the frozen core's polarisation at Hf. No quadrupole coupling is given for Hf, as the field gradient there depends too much on the PAW file or on spin–orbit coupling. The calculation is scalar-relativistic, with no spin–orbit coupling, and so has no g shift and no orbital term. It has no vibrations either. Nuclear spins, moments and abundances are from EasySpin's table, after Stone (IAEA INDC(NDS)-0658 and 0650).", "lab_check": "For transition-metal guests' own nuclei, the method missed its check against 28 measured couplings: HSE06's median error in a coupling's size was 39%, with 8 within 30%. DD-PBE0's was 39%, r²SCAN's 51% and PBEsol's 48%. Even the 16 d³ and d⁵ ions of V to Fe, which have little orbital moment, were all too small in size in HSE06, by 30 to 57%. The 5 d⁷ and d⁸ ions of Co, Ni and Cu, whose orbital term is left out, were all too large, by 15 to 216%. For nuclei other than transition-metal guests' own, the method passed its check against 73 measured couplings of 45 centres: HSE06's median error in a coupling's size was 7%, with 65 within 30%. DD-PBE0's was 7%, r²SCAN's 10% and PBEsol's 19%. HSE06's median error in 16 measured quadrupole couplings' sizes was 8%, and 58 of 71 centres had the point group of their source's model. Signs weren't checked, and many of the measured values were read from abstracts or from others' tables. Another 8 measured centres have no finished calculation.", "known_error": "In tests in HSE06 on a few centres, the largest coupling of the atom with the most spin changed by up to 7% in a cell twice as large (5 centres, in SiC, AlN, Si₃N₄ and HfO₂), by up to 3% with a higher cutoff and finer grids (9 centres), and by under 1% when relaxed further (10). In the first two of those tests, weaker couplings changed by up to 11% and 6%. All of those were at the Γ point. For five more centres in smaller cells of InGaZnO₄, In₂O₃ and ZnO, three of them at a mean-value point, the higher cutoff and finer grids changed none by over 4%. In narrower gaps the spin reaches further, and the errors are larger: for Se⁺ in Si, in PBEsol, 512 sites on a mesh changed the nearest Si's coupling by about 20%, and a weaker one by over a factor of two. Each PAW file was tested on a few small radicals or free ions, against all-electron X2C in PySCF in the same functional, with the coupling's operator by our own code. Each isotope below has VASP's error in a for the worst test with s-like spin, and for the worst with pure p or d spin, whose a comes from polarisation alone, where there was such a test. Those errors are percentages of the all-electron HSE06 value, and a positive one lies on the side away from zero. With p or d spin, much of r²SCAN's and PBEsol's difference from HSE06 in a is this error in the core's treatment, so b and the atoms' spins compare the functionals more fairly. The field gradients weren't tested in that way. Quadrupole couplings of B, Zn, Ga, Ge and In may be somewhat off. Searching 47 defects again, with three times the random moves, found a state that was over 0.1 eV lower at 5 of their 154 stable charges (3%), all in oxides.", "definitions": "Couplings are for H = S·A·I, with the state's whole spin S, and include the sign of the isotope's magnetic moment. The isotropic part a is the contact term. The axial part b is half of the dipolar principal value of largest size, so an axial tensor has a + 2b along its axis and a − b across it. At g = 2, 28.0 MHz splits a line by 1 mT. Vzz is the electric field gradient's principal value of largest size, and η is |Vxx − Vyy|/|Vzz|. In the methods other than HSE06, b and Vzz are from the principal values whose axes lie nearest to HSE06's. An atom's spin is the net spin, in electrons, of all the space that is nearer to it than to any other atom, so a vacancy's is shared among its neighbours. The parts by angular momentum are those within its PAW sphere, which misses much of a diffuse orbital and can take in some of a neighbour's. Places are in Å from the defect's middle. They and the axes are in the Cartesian frame of the primitive cell below. A small v is a vacancy.", "notes": ["Spin lies in the d shell of Ag. Except in high-spin d⁵ and octahedral d³, the missing orbital term can change its couplings by up to a factor of three, or even their sign."], "structure_in_HSE06": {"in_words": "One Ag lies between the sites, with 6 O at 2.07 to 2.66 Å and 2 Hf at 2.59 Å.", "atoms_as_element_x_y_z_spin": ["Ag 0.00 0.00 0.00 0.41", "O -0.05 -0.94 1.84 0.15", "O 0.05 0.94 -1.84 0.15", "O -0.56 1.78 0.89 0.15", "O 0.56 -1.78 -0.90 0.15", "Hf -1.93 0.22 1.72 -0.01", "Hf 1.93 -0.22 -1.72 -0.01", "O -2.34 -1.25 0.16 0.00", "O 2.34 1.25 -0.16 0.00", "Hf 1.28 -2.47 1.08 -0.01", "Hf -1.28 2.47 -1.09 -0.01"]}, "spin_on_all_atoms_by_element": {"HSE06": {"Ag": 0.41, "Hf": -0.03, "O": 0.62}, "DD-PBE0": {"Ag": 0.4, "Hf": -0.03, "O": 0.62}, "r²SCAN": {"Ag": 0.38, "Hf": -0.02, "O": 0.64}, "PBEsol": {"Ag": 0.36, "Hf": -0.01, "O": 0.65}}, "isotopes": {"¹⁰⁷Ag": {"I": "1/2", "γ/2π_MHz/T": -1.731, "natural_abundance_percent": 51.839, "tests_on_radicals": {"with pure d spin": {"all_electron_a_in_HSE06_MHz": 108, "VASP's_error_percent": {"HSE06": 2}}, "with s-like spin": {"all_electron_a_in_HSE06_MHz": -1759, "VASP's_error_percent": {"HSE06": 1, "r²SCAN": 1, "PBEsol": 0}}, "VASP's_error_in_b_in_HSE06_percent": 1}}, "¹⁷O": {"I": "5/2", "γ/2π_MHz/T": -5.774, "Q_barn": -0.0256, "natural_abundance_percent": 0.038, "tests_on_radicals": {"with s-like spin": {"all_electron_a_in_HSE06_MHz": -275, "VASP's_error_percent": {"HSE06": 3, "r²SCAN": 15, "PBEsol": 6}}, "with pure p spin": {"all_electron_a_in_HSE06_MHz": -58.8, "VASP's_error_percent": {"HSE06": 5, "r²SCAN": 69, "PBEsol": 19}}, "VASP's_error_in_b_in_HSE06_percent": 2}}, "¹⁷⁷Hf": {"I": "7/2", "γ/2π_MHz/T": 1.728, "Q_barn": 3.37, "natural_abundance_percent": 18.6, "tests_on_radicals": {"with pure d spin": "none", "with s-like spin": {"all_electron_a_in_HSE06_MHz": 511, "VASP's_error_percent": {"HSE06": 10, "r²SCAN": 10, "PBEsol": 12}}, "VASP's_error_in_b_in_HSE06_percent": -7}}}, "about_the_shells": "No symmetry was imposed on the runs. The approximate point group has those of the crystal's operations that keep the nearby atoms within 0.07 Å (0.2 Å in a flexible network, if its bonds match), and the main spins and their couplings within 15%, in HSE06 or on a mesh if one was run. Spins and tensors are averaged over it, since the supercell and its k-point often have less symmetry than the defect. Where they split like nuclei by more than that, the group found is too low. A shell is the nuclei of one element that lie about as far from the defect's middle and whose principal values match within about 5% of the largest, by symmetry or by chance. Its values are their mean, and its place, neighbours and axis are those of one of them. Only the defect's own atoms, those with the most spin and the most strongly coupled are given, and none that lies nearly as close to the defect's image in the next cell. The values are for one frozen structure, whose spin can be gathered on fewer atoms than ESR finds. A real centre that hops or tunnels between like distortions shows their average, and one on another of the host's sites may differ.", "approximate_point_group": "Ci", "shells": [{"nucleus": "¹⁰⁷Ag", "count": 1, "role": "the defect's own and the one with the most spin in HSE06", "place_Å": "0.00 0.00 0.00", "neighbours": "4 O at 2.07 Å and 2 Hf at 2.59 Å", "spin_on_each_atom": {"HSE06": 0.405, "DD-PBE0": 0.402, "r²SCAN": 0.379, "PBEsol": 0.365}, "spin_in_its_sphere_in_HSE06": {"s": -0.01, "p": -0.008, "d": 0.445}, "isotropic_a_MHz": {"HSE06": 159, "DD-PBE0": 150, "r²SCAN": 135, "PBEsol": 77.5}, "core's_part_of_a_in_HSE06_MHz": 19.2, "axial_b_MHz": {"HSE06": 29.8, "DD-PBE0": 29.5, "r²SCAN": 27.1, "PBEsol": 26.9}, "principal_values_in_HSE06_MHz": [218, 129, 128], "axis_of_b_in_HSE06": "0.98 0.21 0.08"}, {"nucleus": "¹⁷O", "count": 2, "place_Å": "-0.05 -0.94 1.84", "from_the_nearest_atom_with_the_most_spin_Å": 2.07, "neighbours": "1 Ag at 2.07 Å and 3 Hf at 2.17 to 2.20 Å", "spin_on_each_atom": {"HSE06": 0.146, "DD-PBE0": 0.145, "r²SCAN": 0.147, "PBEsol": 0.143}, "spin_in_its_sphere_in_HSE06": {"s": 0.006, "p": 0.129}, "isotropic_a_MHz": {"HSE06": -39.2, "DD-PBE0": -38.0, "r²SCAN": -44.7, "PBEsol": -30.9}, "core's_part_of_a_in_HSE06_MHz": 21.5, "axial_b_MHz": {"HSE06": -25.5, "DD-PBE0": -25.4, "r²SCAN": -25.2, "PBEsol": -23.5}, "principal_values_in_HSE06_MHz": [-90.2, -13.8, -13.6], "axis_of_b_in_HSE06": "-0.14 -0.51 0.85", "quadrupole_coupling_eQVzz/h_MHz": {"HSE06": -4.3, "DD-PBE0": -4.3, "r²SCAN": -4.2, "PBEsol": -4.24}, "η_in_HSE06": 0.66}, {"nucleus": "¹⁷O", "count": 2, "place_Å": "0.56 -1.78 -0.90", "from_the_nearest_atom_with_the_most_spin_Å": 2.07, "neighbours": "1 Ag at 2.07 Å and 3 Hf at 2.13 to 2.23 Å", "spin_on_each_atom": {"HSE06": 0.153, "DD-PBE0": 0.153, "r²SCAN": 0.153, "PBEsol": 0.148}, "spin_in_its_sphere_in_HSE06": {"s": 0.005, "p": 0.135}, "isotropic_a_MHz": {"HSE06": -31.3, "DD-PBE0": -30.1, "r²SCAN": -38.2, "PBEsol": -23.6}, "core's_part_of_a_in_HSE06_MHz": 22.7, "axial_b_MHz": {"HSE06": -26.8, "DD-PBE0": -26.7, "r²SCAN": -26.4, "PBEsol": -24.3}, "principal_values_in_HSE06_MHz": [-84.9, -4.53, -4.33], "axis_of_b_in_HSE06": "-0.35 0.84 0.42", "quadrupole_coupling_eQVzz/h_MHz": {"HSE06": -4.4, "DD-PBE0": -4.41, "r²SCAN": -4.32, "PBEsol": -4.36}, "η_in_HSE06": 0.42}, {"nucleus": "¹⁷⁷Hf", "count": 2, "place_Å": "1.93 -0.22 -1.72", "from_the_nearest_atom_with_the_most_spin_Å": 2.59, "neighbours": "7 O at 2.03 to 2.25 Å and 1 Ag at 2.59 Å", "spin_on_each_atom": {"HSE06": -0.009, "DD-PBE0": -0.008, "r²SCAN": -0.007, "PBEsol": -0.005}, "spin_in_its_sphere_in_HSE06": {"p": -0.001, "d": -0.007}, "isotropic_a_MHz": {"HSE06": -9.37, "DD-PBE0": -9.04, "r²SCAN": -8.31, "PBEsol": -6.83}, "axial_b_MHz": {"HSE06": -0.6, "DD-PBE0": -0.58, "r²SCAN": -0.49, "PBEsol": -0.33}, "principal_values_in_HSE06_MHz": [-10.6, -9.05, -8.48], "axis_of_b_in_HSE06": "0.81 -0.10 -0.58"}, {"nucleus": "¹⁷⁷Hf", "count": 2, "place_Å": "1.28 -2.47 1.08", "from_the_nearest_atom_with_the_most_spin_Å": 2.99, "neighbours": "7 O at 2.04 to 2.22 Å", "spin_on_each_atom": {"HSE06": -0.006, "DD-PBE0": -0.006, "r²SCAN": -0.005, "PBEsol": -0.003}, "spin_in_its_sphere_in_HSE06": {"d": -0.005}, "isotropic_a_MHz": {"HSE06": -5.93, "DD-PBE0": -5.78, "r²SCAN": -6.1, "PBEsol": -5.46}, "axial_b_MHz": {"HSE06": -0.27, "DD-PBE0": -0.26, "r²SCAN": -0.24, "PBEsol": -0.2}, "principal_values_in_HSE06_MHz": [-6.47, -5.81, -5.51], "axis_of_b_in_HSE06": "-0.45 0.85 -0.28"}, {"nucleus": "¹⁷O", "count": 2, "place_Å": "-0.37 -1.70 4.41", "from_the_nearest_atom_with_the_most_spin_Å": 4.74, "neighbours": "3 Hf at 2.03 to 2.14 Å", "spin_on_each_atom": {"HSE06": 0.008, "DD-PBE0": 0.008, "r²SCAN": 0.01, "PBEsol": 0.012}, "spin_in_its_sphere_in_HSE06": {"p": 0.006}, "isotropic_a_MHz": {"HSE06": -2.14, "DD-PBE0": -2.12, "r²SCAN": -3.04, "PBEsol": -2.08}, "core's_part_of_a_in_HSE06_MHz": 1.05, "axial_b_MHz": {"HSE06": -1.33, "DD-PBE0": -1.36, "r²SCAN": -1.72, "PBEsol": -1.84}, "principal_values_in_HSE06_MHz": [-4.81, -0.87, -0.76], "axis_of_b_in_HSE06": "-0.13 0.10 0.99", "quadrupole_coupling_eQVzz/h_MHz": {"HSE06": 0.73, "DD-PBE0": 0.69, "r²SCAN": 0.56, "PBEsol": 0.51}, "η_in_HSE06": 0.8}, {"nucleus": "¹⁷⁷Hf", "count": 2, "place_Å": "-1.26 -2.85 -1.10", "from_the_nearest_atom_with_the_most_spin_Å": 3.31, "neighbours": "7 O at 2.02 to 2.31 Å", "spin_on_each_atom": {"HSE06": -0.001, "DD-PBE0": -0.001, "r²SCAN": -0.001, "PBEsol": 0.001}, "spin_in_its_sphere_in_HSE06": {"d": -0.001}, "isotropic_a_MHz": {"HSE06": -3.88, "DD-PBE0": -3.78, "r²SCAN": -4.3, "PBEsol": -3.63}, "axial_b_MHz": {"HSE06": -0.13, "DD-PBE0": -0.13, "r²SCAN": -0.14, "PBEsol": -0.12}, "principal_values_in_HSE06_MHz": [-4.14, -3.83, -3.66], "axis_of_b_in_HSE06": "0.78 0.62 0.06"}, {"nucleus": "¹⁷O", "count": 2, "place_Å": "-0.06 -4.32 -1.81", "from_the_nearest_atom_with_the_most_spin_Å": 4.68, "neighbours": "3 Hf at 2.02 to 2.13 Å", "spin_on_each_atom": {"HSE06": 0.006, "DD-PBE0": 0.006, "r²SCAN": 0.008, "PBEsol": 0.009}, "spin_in_its_sphere_in_HSE06": {"p": 0.005}, "isotropic_a_MHz": {"HSE06": -1.52, "DD-PBE0": -1.49, "r²SCAN": -2.19, "PBEsol": -1.39}, "core's_part_of_a_in_HSE06_MHz": 0.86, "axial_b_MHz": {"HSE06": -1.09, "DD-PBE0": -1.12, "r²SCAN": -1.4, "PBEsol": -1.5}, "principal_values_in_HSE06_MHz": [-3.71, -0.49, -0.37], "axis_of_b_in_HSE06": "0.48 0.88 -0.02", "quadrupole_coupling_eQVzz/h_MHz": {"HSE06": -0.81, "DD-PBE0": -0.78, "r²SCAN": -0.65, "PBEsol": -0.6}, "η_in_HSE06": 0.64}], "agreement_between_methods": {"about": "Each is against HSE06. The overlap is 1 − Σ|s − s′|/Σ(|s| + |s′|) over all atoms, and is 1 where their spins are the same. The counts and the mean are over the shells above that have a principal value of 5 MHz or more in HSE06, and the mean is of the changes' sizes, in the principal value whose axis lies nearest to that of HSE06's largest. DD-PBE0 has nearly HSE06's share of exact exchange in this host, so their agreement is little test.", "DD-PBE0": {"overlap_of_the_atoms'_spins": 1.0, "shells_with_the_same_sign_of_a": "5 of 5", "same_strongest_shell": true, "mean_change_in_the_largest_principal_value_percent": 3}, "r²SCAN": {"overlap_of_the_atoms'_spins": 0.98, "shells_with_the_same_sign_of_a": "5 of 5", "same_strongest_shell": true, "mean_change_in_the_largest_principal_value_percent": 8}, "PBEsol": {"overlap_of_the_atoms'_spins": 0.95, "shells_with_the_same_sign_of_a": "5 of 5", "same_strongest_shell": true, "mean_change_in_the_largest_principal_value_percent": 21}}, "host_crystal": {"space_group": "P2_1/c", "primitive_cell_Å": ["5.1136 0.0000 -0.0068", "0.0000 5.1816 0.0000", "-0.8647 0.0000 5.2237"], "supercell_matrix": [[-1, 2, -1], [1, 2, 1], [2, -1, -1]], "nearest_image_Å": 12.4}, "run_times": ["a rough start in PBEsol or PBEsol+U, an HSE06 relaxation, and the couplings in HSE06 and then in the three other methods, in VASP (145 atoms): 7,429 s on 16 vCPUs (AMD EPYC)."]}